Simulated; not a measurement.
{"formula": "YCu3Te3", "space_group": "R-3", "property": "relaxed structure and formation energy", "method": {"name": "r²SCAN", "program": "dft", "known_error": "On compounds other than oxides and halides in our tests, it missed measured formation enthalpies by 0.06 eV per atom and volumes by 1.6% on average. Its competing phases and elements may have used any of our builds. Put on one zero, their energies agreed within 0.13 meV per atom in nine of ten, but about one magnetic run in fifty ended in another state."}, "notes": ["A learned potential took the relaxation's first steps, and DFT finished it. No distortion of lower symmetry was looked for, except any that an order of spins or orbitals brings, so the crystal may be unstable against one.", "The values with spin–orbit coupling rest on a further run, with no atom moved. All the others leave it out.", "The hull is built from a list of measured and predicted phases of these elements, in the same method. Most of those were relaxed by a learned potential and then loosely by DFT, which in a few left the potential's cell as it was.", "In our tests the cohesive energies of 22 transition metals missed by 0.4 eV per atom on average, and a compound carries its elements' errors in proportion.", "The formation energy is relative to hcp Y (ferromagnetic in r²SCAN, unlike the real metal; the moments lower that metal by about 40 meV per Y atom), fcc Cu and trigonal Te.", "The relaxed crystal is itself among the listed phases, one from the Materials Project.", "r²SCAN puts Cu's and Ag's filled d levels too high, so such a compound's gap is typically 0.6 to 1.1 eV too narrow, and can close.", "With spin–orbit coupling a gap in r²SCAN is usually too narrow, so it needn't be nearer the real one than the gap without."], "structure": {"cell": {"a": 7.406, "c": 21.116}, "sites": [["Y", "6c", 0, 0, 0.163], ["Cu", "18f", 0.0216, 0.3706, 0.6271], ["Te", "18f", 0.0069, 0.3207, 0.4173]], "relaxed_in": "r²SCAN", "before_relaxation": {"source": "a calculated one from the Materials Project", "space_group": "R-3", "cell": {"a": 7.465, "c": 20.897}, "sites": [["Y", "6c", 0, 0, 0.1656], ["Cu", "18f", 0.0078, 0.3656, 0.6236], ["Te", "18f", 0.0027, 0.3144, 0.4179]]}}, "values": {"formation_energy_eV_per_atom": -0.609, "energy_above_hull_meV_per_atom": 45, "cohesive_energy_eV_per_atom": 3.84, "band_gap_eV": 0.89, "gap_is_direct": false, "least_direct_gap_eV": 1.28, "density_g_per_cm3": 6.58, "volume_Å3_per_atom": 23.88, "magnetic_order": "none", "formation_energy_with_spin_orbit_eV_per_atom": -0.599, "band_gap_with_spin_orbit_eV": 0.68, "least_direct_gap_with_spin_orbit_eV": 1.07, "dimensions_of_bonding": 3, "is_polar": false, "nearest_neighbours_Å": {"Cu–Te": 2.58, "Y–Te": 3.06}, "neighbours": {"Y": "6 Te (3 at 3.06 and 3 at 3.09 Å) and 3 Cu at 3.45 Å [YTe₆ octahedron, angles 86 to 93°]", "Cu": "4 Te (1 at 2.58, 2 at 2.63 and 1 at 2.76 Å), 2 Cu at 2.81 Å and 1 Y at 3.45 Å [CuTe₄ tetrahedron, angles 98 to 118°; 1 more Cu at 3.36 Å]", "Te": "4 Cu (1 at 2.58, 2 at 2.63 and 1 at 2.76 Å) and 2 Y at 3.06 and 3.09 Å"}, "lowest_mixture_of_other_formulas": [{"formula": "Cu7Te4", "space_group": "P-3m1", "share_of_atoms": 0.589, "formation_energy_eV_per_atom": -0.081, "structure_is_from": "OQMD"}, {"formula": "Y2Te3", "space_group": "Fddd", "share_of_atoms": 0.357, "formation_energy_eV_per_atom": -1.698, "structure_is_from": "the Materials Project"}, {"formula": "Cu", "share_of_atoms": 0.054}], "energy_above_that_mixture_meV_per_atom": 45}, "measured": ["Measured on Cu3YTe3 (trigonal, P-3): band gap 0.72 eV (thermal gap from conductivity).", "Measured on Cu3YTe3 (trigonal, P-3): density 6.3 g/cm³ (X-ray).", "Measured on Cu3YTe3 (trigonal, P-3): density 6.4 g/cm³ (directly measured, not X-ray)."], "notes_on_the_results": {"notes": ["Through its 6 Te, Y shares edges with 3 Y and 6 Cu, and corners with 12 Cu. Through its 4 Te, Cu shares edges with 2 Y and 3 Cu, and corners with 4 Y and 6 Cu (Cu–Te–Cu 97 to 118°).", "Another structure of this formula, one built by analogy with a form of ErCu₃Te₃, in space group Pnnm, lies 30 meV per atom below the crystal. That structure has a formation energy of −0.639 eV per atom and 24.1 Å³ per atom, and is listed with 28 atoms in its primitive cell. On its own mesh of k-points, that structure's gap is 0.6 eV in r²SCAN (a full calculation, which looks between those k-points, may find it up to 1 eV narrower, or closed).", "No moments survive from a start with parallel spins.", "The band gap is indirect, from Γ to the zone-boundary point k = (0.5, 0, 0.5). The least direct gap lies at Γ. Here k is in the reciprocal axes of the conventional cell."]}, "run_times": {"relaxation_and_ground_state": ["The learned potential PET-MAD, first guess at the structure, which DFT may not use (14 atoms): 10 s on 4 vCPUs (AMD EPYC).", "r²SCAN single point, 4 runs (14 atoms): from 6 s (50 k-points) to 25 s (128 k-points) on 4 vCPUs, summing to 61 s.", "r²SCAN relaxation, 2 runs (14 atoms): 10 s (3×3×3 k-mesh, 4 steps) and 12 s (4×4×4 k-mesh, 3 steps) on 4 vCPUs (Intel Xeon 6975P-C).", "r²SCAN single point with band energies, 2 runs (14 atoms, 81 k-points): 18 s (bands at 35 k-points) and 28 s (bands at 89 k-points) on 4 vCPUs.", "r²SCAN+SOC single point with band energies, 2 runs (14 atoms, 50 k-points): 20 s (bands at 9 k-points) and 25 s (with a search for the band edges over many further k-points) on 16 vCPUs (AMD EPYC).", "Together these used 21 vCPU-minutes."]}}